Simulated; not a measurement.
{"formula": "K3Ag2Cl7", "space_group": "I4/mmm", "property": "Bader charges", "method": {"name": "r²SCAN+rVV10, with Bader's analysis of the density", "program": "our DFT code", "known_error": "In our tests on over 100 crystals, our DFT code's and VASP's mean charges of an element differed by 0.01 e in the median, and by about 0.3 e at most, in perchlorates, where our DFT code's match a calculation with all the electrons."}, "notes": ["Sites are numbered by element in the order of the structure's list, and are given only where an element's atoms differ by 0.05 e or more.", "A Bader charge is not an oxidation state: in a salt it's usually smaller, and in an alloy it also counts how the atoms share the space.", "Our own script averages the atoms' charges, and gives any maximum of the density on a bond between two like atoms of a non-metal or metalloid to those atoms.", "Electrons between the atoms, as in an electride, count as an atom's unless the density has a maximum there."], "caution": "The crystal's structure or ground state is in some doubt; see the notes after the results.", "values": {"mean_charges_e": {"K": 0.89, "Ag": 0.83, "Cl": -0.62}, "charges_of_unlike_sites_e": {"Cl1": -0.53, "Cl2": -0.71, "Cl3": -0.59}, "mean_basin_volumes_Å3": {"K": 22.4, "Ag": 15.2, "Cl": 30.9}}, "structure": {"cell": {"a": 5.019, "c": 25.287}, "sites": [["K", "2a", 0, 0, 0], ["K", "4e", 0, 0, 0.1795], ["Ag", "4e", 0, 0, 0.4006], ["Cl", "2b", 0, 0, 0.5], ["Cl", "4e", 0, 0, 0.3004], ["Cl", "8g", 0, 0.5, 0.0949]], "relaxed_in": "r²SCAN+rVV10", "starting_structure": "a calculated one from the Alexandria database"}, "ground_state": {"method": "r²SCAN+rVV10", "program": "our DFT code", "energy_above_hull_meV_per_atom": 9, "magnetic_order": "none"}, "notes_on_the_results": {"notes": ["The remaining notes are on the crystal's structure and ground state.", "By the formula's charges, there are holes on its Ag or its anions, which r²SCAN+rVV10 may spread too far. So the real crystal may have moments or a gap, as most other salts with such holes do in our calculations."]}, "run_times": {"this_property": ["Our DFT code, r²SCAN+rVV10 single point with Bader charges (12 atoms, 288 k-points): 13 s on 16 vCPUs (Intel Xeon)."]}}